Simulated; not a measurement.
{"series": "The ions of RuHₙ(PF3)4, in the gas", "what_changes": "the number of H ligands, n", "about": "These values are gathered from the members' own records, and the series may have further members that aren't given here. A pair of members is compared in the methods that have both. The methods disagree on it if two put it in opposite orders, each by more than any stated margin, and it's otherwise too close to tell if one is within that margin. Signs are counted likewise. A percentage is null where the mean size is within the margin. Agreement between methods doesn't show that they're right.", "quantities": [{"quantity": "the vertical ionisation energy, in eV", "methods_and_checks": ["Single points in PySCF, in a triple-zeta basis with diffuse functions (quadruple zeta for CCSD(T)), on ωB97X-D3(BJ) structures, with a shared spin–orbit shift and, unless the value is vertical, zero-point energy. A member may never have been made. The check that follows covers only the members that are marked as within it. On 24 measured vertical ionisation energies of transition metals' compounds (d⁰ and d¹⁰ halides and oxides, metallocenes and two carbonyls), ωB97M-V is off by a mean of 0.22 eV (2.3%), which passes the limit of 5% that was set beforehand, as do its trends."], "members": [{"member": "Ru(PF3)4", "ωB97M-V": 8.51, "PBE0-D3(BJ)": 8.46, "r²SCAN-D4": 8.36, "B2GP-PLYP-D3(BJ)": 8.83}, {"member": "RuH(PF3)4", "ωB97M-V": 8.12, "PBE0-D3(BJ)": 8.12, "r²SCAN-D4": 8.02, "B2GP-PLYP-D3(BJ)": 8.25}, {"member": "RuH2(PF3)4", "note": "In B2GP-PLYP-D3(BJ), RuH2(PF3)4⁺ at the neutral's structure slid away from the electronic state that it started in.", "ωB97M-V": 10.36, "PBE0-D3(BJ)": 10.28, "r²SCAN-D4": 10.13, "B2GP-PLYP-D3(BJ)": 10.71}], "agreement": {"margin": 0.05, "all methods": {"on_each_member's_sign": {"agree": 3, "disagree": 0}, "on_each_pair's_order": {"agree": 3, "disagree": 0}}, "PBE0-D3(BJ) against ωB97M-V": {"on_each_member's_sign": {"agree": 3, "disagree": 0}, "on_each_pair's_order": {"agree": 3, "disagree": 0}, "mean_difference": -0.0433, "mean_absolute_difference_as_percent_of_the_mean_size": 0.5, "mean_absolute_difference_in_changes_between_members_as_percent_of_their_mean_size": 3.6}, "r²SCAN-D4 against ωB97M-V": {"on_each_member's_sign": {"agree": 3, "disagree": 0}, "on_each_pair's_order": {"agree": 3, "disagree": 0}, "mean_difference": -0.16, "mean_absolute_difference_as_percent_of_the_mean_size": 1.8, "mean_absolute_difference_in_changes_between_members_as_percent_of_their_mean_size": 5.8}, "B2GP-PLYP-D3(BJ) against ωB97M-V": {"on_each_member's_sign": {"agree": 3, "disagree": 0}, "on_each_pair's_order": {"agree": 3, "disagree": 0}, "mean_difference": 0.267, "mean_absolute_difference_as_percent_of_the_mean_size": 3.0, "mean_absolute_difference_in_changes_between_members_as_percent_of_their_mean_size": 9.8}}}, {"quantity": "the adiabatic ionisation energy, in eV", "methods_and_checks": ["Single points in PySCF, in a triple-zeta basis with diffuse functions (quadruple zeta for CCSD(T)), on ωB97X-D3(BJ) structures, with a shared spin–orbit shift and, unless the value is vertical, zero-point energy. A member may never have been made. Each ion has the lowest form that any start reached. Other isomers weren't searched for, and may lie lower. The check that follows covers only the members that are marked as within it. On 23 measured adiabatic ionisation energies of transition metals' compounds (small oxides, carbonyls, Cp compounds and three monofluorides), ωB97M-V is off by a mean of 0.22 eV (2.9%), which passes the limit of 5% that was set beforehand, as do its trends."], "members": [{"member": "Ru(PF3)4", "ωB97M-V": 7.39, "PBE0-D3(BJ)": 7.43, "r²SCAN-D4": 7.5, "B2GP-PLYP-D3(BJ)": 7.82}, {"member": "RuH(PF3)4", "ωB97M-V": 7.23, "PBE0-D3(BJ)": 7.3, "r²SCAN-D4": 7.3, "B2GP-PLYP-D3(BJ)": 7.36}, {"member": "RuH2(PF3)4", "ωB97M-V": 9.02, "PBE0-D3(BJ)": 8.9, "r²SCAN-D4": 8.86, "B2GP-PLYP-D3(BJ)": 9.21}], "agreement": {"margin": 0.05, "all methods": {"on_each_member's_sign": {"agree": 3, "disagree": 0}, "on_each_pair's_order": {"agree": 3, "disagree": 0}}, "PBE0-D3(BJ) against ωB97M-V": {"on_each_member's_sign": {"agree": 3, "disagree": 0}, "on_each_pair's_order": {"agree": 3, "disagree": 0}, "mean_difference": -0.00333, "mean_absolute_difference_as_percent_of_the_mean_size": 1.0, "mean_absolute_difference_in_changes_between_members_as_percent_of_their_mean_size": 10.6}, "r²SCAN-D4 against ωB97M-V": {"on_each_member's_sign": {"agree": 3, "disagree": 0}, "on_each_pair's_order": {"agree": 3, "disagree": 0}, "mean_difference": 0.00667, "mean_absolute_difference_as_percent_of_the_mean_size": 1.4, "mean_absolute_difference_in_changes_between_members_as_percent_of_their_mean_size": 15.1}, "B2GP-PLYP-D3(BJ) against ωB97M-V": {"on_each_member's_sign": {"agree": 3, "disagree": 0}, "on_each_pair's_order": {"agree": 3, "disagree": 0}, "mean_difference": 0.25, "mean_absolute_difference_as_percent_of_the_mean_size": 3.2, "mean_absolute_difference_in_changes_between_members_as_percent_of_their_mean_size": 16.8}}}, {"quantity": "the adiabatic electron affinity, in eV", "methods_and_checks": ["Single points in PySCF, in a triple-zeta basis with diffuse functions (quadruple zeta for CCSD(T)), on ωB97X-D3(BJ) structures, with a shared spin–orbit shift and, unless the value is vertical, zero-point energy. A member may never have been made. Each ion has the lowest form that any start reached. Other isomers weren't searched for, and may lie lower. The check that follows covers only the members that are marked as within it. On 36 measured adiabatic electron affinities of transition metals' compounds (mostly oxides and carbonyls, with only two halides), ωB97M-V is off by a mean of 0.20 eV (9.8%), which passes the limit of 12% that was set beforehand, as do its trends."], "members": [{"member": "Ru(PF3)4", "ωB97M-V": 2.9, "PBE0-D3(BJ)": 2.92, "r²SCAN-D4": 2.96, "B2GP-PLYP-D3(BJ)": 3.0}, {"member": "RuH(PF3)4", "ωB97M-V": 3.43, "PBE0-D3(BJ)": 3.37, "r²SCAN-D4": 3.35, "B2GP-PLYP-D3(BJ)": 3.65}, {"member": "RuH2(PF3)4", "ωB97M-V": 0.65, "PBE0-D3(BJ)": 0.78, "r²SCAN-D4": 0.92, "B2GP-PLYP-D3(BJ)": 0.72}], "agreement": {"margin": 0.05, "all methods": {"on_each_member's_sign": {"agree": 3, "disagree": 0}, "on_each_pair's_order": {"agree": 3, "disagree": 0}}, "PBE0-D3(BJ) against ωB97M-V": {"on_each_member's_sign": {"agree": 3, "disagree": 0}, "on_each_pair's_order": {"agree": 3, "disagree": 0}, "mean_difference": 0.03, "mean_absolute_difference_as_percent_of_the_mean_size": 3.0, "mean_absolute_difference_in_changes_between_members_as_percent_of_their_mean_size": 6.8}, "r²SCAN-D4 against ωB97M-V": {"on_each_member's_sign": {"agree": 3, "disagree": 0}, "on_each_pair's_order": {"agree": 3, "disagree": 0}, "mean_difference": 0.0833, "mean_absolute_difference_as_percent_of_the_mean_size": 5.9, "mean_absolute_difference_in_changes_between_members_as_percent_of_their_mean_size": 12.6}, "B2GP-PLYP-D3(BJ) against ωB97M-V": {"on_each_member's_sign": {"agree": 3, "disagree": 0}, "on_each_pair's_order": {"agree": 3, "disagree": 0}, "mean_difference": 0.13, "mean_absolute_difference_as_percent_of_the_mean_size": 5.6, "mean_absolute_difference_in_changes_between_members_as_percent_of_their_mean_size": 5.4}}}, {"quantity": "the peak of the total cross section for ionisation by electrons, in Å²", "methods_and_checks": ["The binary-encounter-Bethe (BEB) model, on PySCF's Hartree–Fock orbitals with its threshold moved to DFT's ionisation energy, or on G₀W₀'s levels from ωB97X-D3(BJ). Both have core potentials beyond Ne. On 1 measured peak cross section of a transition metal's compound, BEB on Hartree–Fock's levels is off by 0.30 Å² (2.0%), but that is too few to judge."], "members": [{"member": "Ru(PF3)4", "BEB on Hartree–Fock's levels": 23.9, "BEB on G₀W₀'s levels": 29.3}, {"member": "RuH(PF3)4", "BEB on Hartree–Fock's levels": 23.6, "BEB on G₀W₀'s levels": 29.1}, {"member": "RuH2(PF3)4", "BEB on Hartree–Fock's levels": 24.0, "BEB on G₀W₀'s levels": 29.3}], "agreement": {"BEB on G₀W₀'s levels against BEB on Hartree–Fock's levels": {"on_each_member's_sign": {"agree": 3, "disagree": 0}, "on_each_pair's_order": {"agree": 2, "disagree": 0, "too_close_to_tell": 1}, "mean_difference": 5.4, "mean_absolute_difference_as_percent_of_the_mean_size": 22.7, "mean_absolute_difference_in_changes_between_members_as_percent_of_their_mean_size": 50.0}}}, {"quantity": "the mean static electronic polarisability, in Å³", "methods_and_checks": ["ωB97M-V without its VV10 term, in PySCF, with all electrons in x2c-TZVPPall and diffuse functions. The polarisability is the electronic part alone, from the dipole in small static fields. The check that follows covers only the members that are marked as within it. On 16 measured polarisabilities (of hydrides, halides, three metallocenes and OsO4), ωB97M-V is off by a mean of 0.31 Å³ (3.6%), which passes the limit of 6% that was set beforehand, as do its trends."], "members": [{"member": "Ru(PF3)4", "ωB97M-V": 19.7}, {"member": "RuH(PF3)4", "ωB97M-V": 19.5}, {"member": "RuH2(PF3)4", "ωB97M-V": 19.2}]}]}